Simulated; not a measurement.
{"material": "amorphous Si₈₈H₁₂ at 2.167 g/cm³", "family": "covalent amorphous films", "design": {"base": "Si", "second": "H", "second_percent": 12, "third": null, "third_percent": 0, "fourth": null, "fourth_percent": 0, "packing": 95}, "nominal_atomic_percent": {"H": 12.0, "Si": 88.0}, "method": "One cell of this glass, which learned potentials quenched from the melt and DFT then relaxed. One cell's values scatter about the glass's. Springs hindered gas molecules from forming while it was hot, and where there is Si they also hinder any O from bonding to C or H. The density is an input. So fast a quench leaves far more dangling bonds than a real film has, and the composition may really crystallise or unmix. VASP then calculated the cells in r²SCAN+rVV10 at one k-point, without spin. A cell counts as relaxed if no force is over 0.15 eV/Å. A learned potential proposes how the ions follow a strain or a field, and directions in which it slides are pinned. That can leave one cell's modulus a fifth too high. The moduli are Voigt's averages, an upper bound. Neighbours are counted within 0.4 Å of the sum of their covalent radii but not across four-membered rings, and their means are over the atoms other than hydrogen. The mean bond length averages each kind of bond's median, and leaves out bonds to hydrogen. The formation energy is from the elements' crystals and molecules, whose runs had their own cutoff and k-meshes, with no correction. The electrons' responses are plain r²SCAN's. The spectrum is of independent electrons on a finer mesh, with the empty bands raised by HSE06's shift. The index is at 633 nm, from ε∞ in a finite field, with that spectrum's dispersion. A defect's absorption can pull a cell's index below √ε∞.", "check_against_measurements": {"summary": "Against measurements on deposited films, at their measured densities, this method's mean error, and its root-mean-square error in a change, were: Young's modulus 15% high and 31% (9 cases, and 4 with no value); index 31% high and 76% (10 cases, and 7 with no value); dielectric constant κ 4% low and 23% (13 cases, and 1 with no value). Over amorphous materials of all sorts, they were 1% high and 2% for 50 bond lengths, and 1% high and 13% for 53 coordination numbers. The index did no better than predicting no change. No formation energy or thermal conductivity was compared.", "properties": {"Young's modulus": {"bar": "missed, with an error in a change of 31%, against a bar of 22% and 143% for predicting no change", "least_change_taken_as_resolved": "37%"}, "dielectric constant κ": {"bar": "missed, with an error in a change of 23%, against a bar of 15% and 40% for predicting no change", "least_change_taken_as_resolved": "27%"}, "mean bond length": {"bar": "missed, with an error in a change of 2.7% among films, against a bar of 2% and 22% for predicting no change", "least_change_taken_as_resolved": "4%"}, "mean coordination number": {"bar": "missed, with an error in a change of 13% (15% among films), against a bar of 10% and 69% for predicting no change", "least_change_taken_as_resolved": "17%"}}, "failed": {"refractive index": "an error in a change of 76%, against a bar of 3.5% and 18% for predicting no change"}}, "doubts": ["Its gap in r²SCAN is under 0.25 eV on the spectrum's finer mesh, and defect levels often inflate such a cell's ε∞, which here is 13.2."], "atoms_in_the_cell": {"H": 14, "Si": 98}, "density_g_per_cm3": 2.167, "youngs_modulus_gpa": 96.019, "mean_coordination": 3.98, "mean_bond_length_angstrom": 2.357, "formation_energy_ev_per_atom": 0.26, "pressure_gpa": 0.315, "static_dielectric_constant": 14.661, "refractive_index": 4.142, "bulk_modulus_gpa": 62.395, "shear_modulus_gpa": 38.608, "electronic_dielectric_constant": 13.214, "hse06_gap_between_levels_at_gamma_ev": 0.739, "failures": [], "structure_from_the_learned_potential": {"cubic_cell_side_angstrom": 12.846, "positions_angstrom": {"H": [[11.288, 10.077, 6.385], [8.247, 11.619, 7.071], [8.242, 4.486, 10.993], [0.846, 8.001, 7.999], [9.954, 9.776, 11.694], [1.549, 8.273, 11.084], [1.244, 5.795, 9.28], [9.637, 8.408, 2.687], [3.022, 7.299, 9.855], [12.235, 12.062, 8.271], [10.214, 11.981, 7.109], [7.6, 10.599, 11.156], [0.911, 10.061, 8.833], [8.436, 6.736, 12.023]], "Si": [[3.904, 10.632, 1.841], [3.954, 4.768, 8.207], [6.345, 6.793, 1.871], [7.285, 12.703, 7.396], [8.364, 1.358, 3.764], [6.216, 2.251, 1.066], [3.496, 6.602, 6.842], [3.738, 5.817, 4.656], [12.365, 5.698, 6.358], [5.158, 11.802, 7.384], [1.853, 4.473, 3.956], [8.622, 5.004, 7.549], [10.076, 11.689, 1.562], [12.554, 5.432, 4.022], [4.601, 11.808, 12.761], [4.581, 10.192, 5.789], [4.264, 10.064, 11.238], [12.055, 0.537, 4.335], [3.736, 2.91, 6.526], [4.833, 8.505, 7.367], [8.263, 2.93, 1.864], [1.01, 8.839, 5.025], [9.706, 2.561, 12.798], [7.534, 8.708, 1.12], [10.717, 9.877, 0.123], [4.861, 2.635, 2.981], [9.788, 3.477, 8.908], [2.033, 10.824, 8.212], [5.361, 3.717, 12.292], [6.793, 4.658, 10.701], [8.074, 6.952, 8.843], [9.057, 1.962, 10.531], [3.876, 0.895, 7.748], [5.146, 9.739, 3.6], [2.859, 8.647, 1.201], [10.026, 7.817, 5.096], [1.139, 0.813, 10.593], [11.442, 11.288, 3.456], [9.31, 6.201, 0.26], [10.253, 7.993, 1.387], [4.519, 7.184, 0.539], [3.974, 6.172, 10.069], [4.597, 1.195, 4.824], [11.613, 9.532, 5.032], [10.814, 4.638, 12.265], [4.211, 10.243, 8.901], [0.082, 10.647, 12.642], [11.101, 0.775, 0.628], [2.29, 12.049, 2.675], [6.247, 6.9, 10.381], [1.945, 1.154, 1.511], [11.098, 5.108, 9.992], [10.33, 1.941, 5.061], [12.28, 6.971, 2.232], [1.87, 4.243, 0.164], [1.096, 8.547, 2.696], [2.886, 0.553, 12.251], [1.236, 7.254, 6.77], [10.495, 4.063, 4.069], [2.32, 10.522, 5.915], [10.958, 2.149, 7.377], [8.093, 5.281, 2.013], [7.112, 8.154, 7.079], [6.005, 3.773, 8.629], [9.018, 5.931, 4.077], [7.953, 12.053, 11.252], [10.351, 6.6, 7.078], [5.903, 8.533, 12.068], [1.663, 0.285, 8.256], [12.602, 1.495, 2.243], [7.243, 0.689, 9.631], [8.068, 8.999, 5.092], [10.912, 12.734, 8.174], [3.867, 2.361, 11.17], [7.012, 3.618, 6.478], [11.896, 3.688, 2.324], [7.047, 6.788, 5.183], [1.578, 3.015, 5.774], [5.234, 4.041, 4.963], [2.739, 3.24, 2.163], [7.341, 10.096, 3.111], [5.264, 7.364, 3.796], [0.002, 3.643, 7.334], [10.393, 7.351, 9.351], [5.191, 1.733, 9.424], [10.129, 12.705, 10.405], [2.023, 9.366, 11.98], [0.485, 4.525, 9.454], [6.878, 1.382, 5.606], [12.144, 12.642, 11.631], [2.705, 12.552, 4.862], [1.624, 3.089, 10.943], [6.723, 12.823, 0.383], [7.959, 12.231, 2.374], [12.666, 5.197, 0.741], [3.729, 5.385, 12.264], [0.444, 10.745, 2.141], [0.973, 0.802, 5.895]]}}, "structure_relaxed_by_dft": {"cubic_cell_side_angstrom": 12.846, "positions_angstrom": {"H": [[11.335, 10.077, 6.417], [8.281, 11.638, 7.156], [8.243, 4.488, 11.062], [0.864, 7.998, 8.011], [9.966, 9.785, 11.687], [1.505, 8.233, 11.061], [1.285, 5.762, 9.216], [9.628, 8.433, 2.701], [3.014, 7.305, 9.845], [12.273, 12.137, 8.331], [10.269, 11.939, 7.117], [7.557, 10.576, 11.169], [0.862, 10.066, 8.784], [8.457, 6.726, 12.018]], "Si": [[3.894, 10.615, 1.827], [4.11, 4.841, 8.162], [6.373, 6.835, 1.845], [7.294, 12.706, 7.445], [8.382, 1.337, 3.746], [6.219, 2.244, 1.064], [3.5, 6.624, 6.774], [3.716, 5.819, 4.591], [12.352, 5.676, 6.378], [5.157, 11.803, 7.372], [1.802, 4.466, 3.934], [8.619, 5.012, 7.564], [10.085, 11.681, 1.57], [12.518, 5.464, 4.03], [4.592, 11.786, 12.737], [4.603, 10.178, 5.781], [4.223, 10.056, 11.206], [12.078, 0.513, 4.338], [3.688, 2.948, 6.593], [4.839, 8.503, 7.364], [8.268, 2.94, 1.871], [1.032, 8.833, 5.015], [9.716, 2.553, 12.816], [7.57, 8.74, 1.02], [10.707, 9.866, 0.131], [4.849, 2.614, 2.971], [9.784, 3.487, 8.912], [1.994, 10.824, 8.177], [5.352, 3.717, 12.302], [6.8, 4.675, 10.74], [8.086, 6.945, 8.856], [9.057, 1.97, 10.547], [3.87, 0.894, 7.757], [5.139, 9.729, 3.589], [2.855, 8.626, 1.179], [10.017, 7.828, 5.135], [1.12, 0.823, 10.582], [11.45, 11.26, 3.467], [9.341, 6.207, 0.255], [10.24, 7.998, 1.397], [4.525, 7.173, 0.539], [3.947, 6.164, 10.08], [4.635, 1.215, 4.858], [11.632, 9.519, 5.057], [10.824, 4.626, 12.258], [4.166, 10.248, 8.881], [0.085, 10.622, 12.649], [11.115, 0.768, 0.636], [2.288, 12.046, 2.654], [6.229, 6.912, 10.366], [1.947, 1.136, 1.464], [11.091, 5.134, 9.988], [10.35, 1.925, 5.05], [12.276, 6.994, 2.238], [1.843, 4.236, 0.171], [1.12, 8.527, 2.692], [2.882, 0.522, 12.208], [1.228, 7.24, 6.776], [10.461, 4.064, 4.063], [2.342, 10.539, 5.885], [10.922, 2.139, 7.38], [8.097, 5.299, 2.003], [7.118, 8.15, 7.084], [6.094, 3.771, 8.665], [9.023, 5.981, 4.065], [7.941, 12.023, 11.251], [10.363, 6.603, 7.101], [5.846, 8.551, 12.053], [1.651, 0.284, 8.248], [12.629, 1.494, 2.255], [7.219, 0.71, 9.684], [8.062, 9.05, 5.11], [10.911, 12.732, 8.196], [3.855, 2.359, 11.175], [7.006, 3.633, 6.472], [11.898, 3.678, 2.346], [7.055, 6.806, 5.186], [1.56, 3.05, 5.788], [5.204, 4.024, 4.943], [2.716, 3.217, 2.158], [7.339, 10.04, 3.084], [5.288, 7.354, 3.776], [12.829, 3.612, 7.354], [10.405, 7.393, 9.35], [5.18, 1.756, 9.433], [10.114, 12.693, 10.429], [1.996, 9.33, 11.95], [0.469, 4.534, 9.46], [6.933, 1.391, 5.63], [12.146, 12.622, 11.638], [2.69, 12.585, 4.834], [1.613, 3.094, 10.943], [6.71, 12.803, 0.39], [7.963, 12.192, 2.385], [12.649, 5.204, 0.754], [3.709, 5.38, 12.278], [0.454, 10.731, 2.145], [0.985, 0.832, 5.892]]}}, "run_times": ["melt and quenches on learned NEPs in LAMMPS, and an anneal on PET-MAD-S 1.6, 6 runs (105 to 112 atoms): 2,306 to 4,956 s each on 4 vCPUs (AMD EPYC, Intel Xeon).", "r²SCAN+rVV10 relaxation in VASP, 6 runs (105 to 112 atoms): 217 to 329 s each on 16 vCPUs (AMD EPYC, Intel Xeon).", "r²SCAN response to a field in VASP, 4 runs (106 to 112 atoms): 595 to 1,428 s each on 16 vCPUs (AMD EPYC, Intel Xeon).", "r²SCAN+rVV10 force constants in VASP, 4 runs (106 to 112 atoms): 330 to 478 s each on 16 vCPUs (AMD EPYC, Intel Xeon).", "r²SCAN+rVV10 elastic constants in VASP, 6 runs (105 to 112 atoms): 409 to 830 s each on 16 vCPUs (AMD EPYC, Intel Xeon).", "HSE06 levels in VASP, 4 runs (106 to 112 atoms): 54 to 175 s each on 16 vCPUs (AMD EPYC, Intel Xeon).", "r²SCAN optical spectrum in VASP, 4 runs (106 to 112 atoms): 229 to 437 s each on 16 vCPUs (AMD EPYC, Intel Xeon)."]}